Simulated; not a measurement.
{"fragment": "NO", "formula": "NO", "face": "CoSi₂(110)", "about": "Part of a network of reactions for the thermal atomic layer deposition of CoSi2 on itself. The slab was cut from the crystal at rev-vdW-DF2's lattice (a = 5.349 Å), and is 7.6 Å thick, with its lowest 60% of atoms held and Co and Si outermost. In rev-vdW-DF2 its surface energy is 16% above that of the lowest face that was tried, (111), at chemical potentials midway between those of the film's equilibria with its two neighbouring solids. In rev-vdW-DF2's tests of this slab with Cl, CO and an adatom, a finer k-mesh than the energies' moved an energy of adsorption by up to 0.03 eV (1.8%), a wider cell (where the site was the same) by 0.02 eV (1.3%), and more held layers by 0.03 eV (1.8%), where the percentages are of those energies' mean size.", "method": "Plane-wave PAW DFT. rev-vdW-DF2 made the structures and vibrations, from starts that learned potentials proposed, and r²SCAN+rVV10, optB88-vdW and RPBE are single points on those structures. optB88-vdW is close kin to rev-vdW-DF2, so their agreement shows little, and RPBE has no dispersion, so it binds large fragments too weakly. A star marks what is adsorbed. Each fragment is alone in its cell on a clean face, where a film that grows is crowded and rough. Energies are electronic, with no zero-point energy unless they say so. The slab is Co30Si60, with its lowest 54 atoms held, in a cell of 1.21 nm² by 25 Å, with a dipole correction. Its k-mesh is 2×2 shifted for structures and 3×3 shifted for energies, which are extrapolated from a Gaussian smearing of 0.2 eV. Each energy had a search for lower electronic states. rev-vdW-DF2's also tested for a magnet, and the other methods have spin only where it found one. Free molecules and solids were relaxed in rev-vdW-DF2 too, in cells and meshes of their own, and each method has one cutoff for them and the slab. Atoms count as bonded within 1.22 times the sum of their covalent radii plus 0.1 Å, and hollows of different stacking aren't told apart. Wavenumbers are with the slab held still, so by the reduced mass the stretch of a bond to one of its atoms is too low, by up to about half where that atom is much the lighter.", "search": "The learned potential PET-MAD relaxed 40 starts, which were made by docking it at random sites. It then tried 16 changes to the lowest. Another learned potential relaxed 48 more starts. DFT relaxed 5 of the proposed structures.", "known_errors": ["Against 9 binding energies of H, O and small molecules on Ru, Rh and Ir, derived from measurements, the mean absolute error was 0.33 eV (29% of the mean size) in rev-vdW-DF2, 0.49 (43%) in r²SCAN+rVV10, 0.33 (29%) in optB88-vdW and 0.29 (25%) in RPBE. In rev-vdW-DF2, all of them were too strong. RPBE's error is mostly that of NH₃ and two alkanes, which it binds too weakly or not at all. In rev-vdW-DF2, 7 differences between them of over 0.2 eV (0.61 on average) were 25% off, and 100% had the right sign. So rev-vdW-DF2 missed our pass mark (0.2 eV and 25%, with differences under 50% off and 85% right in sign). Trends between faces are barely tested. No measured case had a halogen, a precursor or a large ligand, or was on Mo or a compound.", "A random 75 early fragments were searched again, about three times as hard and from another seed. In rev-vdW-DF2 that found a state over 0.1 eV lower (3% of a mean formation energy) in 6 of them, by at most 0.8 eV. The larger ones among them had had about 50 to 65 starts on PET-MAD, where later ones have 112."], "first_starts_that_became_something_else_on_PET-MAD": {"N* + O*": 5}, "adsorption_energy_eV": {"reaction": "NO(g) → NO*", "unpaired_electrons_in_the_gas": 1, "rev-vdW-DF2": -2.17, "r²SCAN+rVV10": -2.12, "optB88-vdW": -2.15, "RPBE": -1.78, "range": "0.39 eV, 19% of their mean size (0.05 eV without RPBE)", "signs": "agree"}, "formation_energy_eV": {"reaction": "NH3(g) + H2O(g) → NO* + 2.5 H2(g)", "rev-vdW-DF2": 2.05, "r²SCAN+rVV10": 2.34, "optB88-vdW": 1.95, "RPBE": 2.31, "range": "0.39 eV, 18% of their mean size (0.39 eV without RPBE)", "signs": "agree"}, "desorption": {"about": "Whole, by detailed balance with an ideal gas, assuming that every collision sticks with no barrier, on 15 sites a nm². It may react sooner. The adsorbate's atoms vibrate harmonically on a rigid slab, with imaginary modes and those under 50 cm⁻¹ raised to that, which understates the entropy of what is loosely bound.", "°C": [200, 300, 400], "rev-vdW-DF2_zero_point_change_on_adsorbing_eV": 0.08, "free_energy_of_adsorption_at_10_Pa_eV": {"rev-vdW-DF2": [-0.98, -0.74, -0.51], "r²SCAN+rVV10": [-0.93, -0.7, -0.46], "optB88-vdW": [-0.96, -0.72, -0.49], "RPBE": [-0.59, -0.35, -0.12]}, "log10_rate_constant_per_s": {"rev-vdW-DF2": [-6.2, -2.4, 0.3], "r²SCAN+rVV10": [-5.7, -2.0, 0.6], "optB88-vdW": [-6.0, -2.2, 0.4], "RPBE": [-2.1, 1.0, 3.2], "range": [4.1, 3.4, 2.9], "range_without_RPBE": [0.5, 0.4, 0.3]}}, "in_rev-vdW-DF2": {"bonded": "N to 1 Co", "bonds_to_the_slab_Å": {"N1–Co(s)": [1.66]}, "own_bonds_Å": {"N1–O2": 1.16}, "bader_charge_e": -0.27, "bader_charges_e": {"N1": 0.09, "O2": -0.36}, "work_function_eV": {"clean": 5.09, "with_it": 5.07}, "d_band_centre_of_the_bonded_atoms_when_clean_eV": -1.17, "largest_move_of_a_slab_atom_Å": 0.3, "wavenumbers_cm-1": "46 52 399 414 485 1807", "poses_and_their_eV_above_it_on_the_structures_mesh": [["N to 1 Co", 0.0], ["N to 1 Co and 1 Si; O to 1 Co and 1 Si", 0.09], ["N to 1 Co and 1 Si; O to 1 Si", 0.15], ["N to 1 Co and 1 Si", 0.41]], "structure_Å": "N1 0.00 0.00 1.95; O2 0.00 0.01 3.12; Co(s) 0.00 0.00 0.30"}, "run_times": ["a search for a fragment's poses with the learned potential PET-MAD (92 atoms): 295 s on 16 vCPUs (Intel Xeon).", "relaxations with a learned potential, and not DFT (92 atoms): 9 s on one shared H100.", "rev-vdW-DF2 relaxation of a slab, 6 runs (90 to 92 atoms): 25 to 237 s each on 16 vCPUs (AMD EPYC, Intel Xeon).", "rev-vdW-DF2 single point on a slab, with a search for lower electronic states, 4 runs (90 to 92 atoms): 59 to 545 s each on 16 vCPUs (AMD EPYC, Intel Xeon).", "r²SCAN+rVV10 single point on a slab, with a search for lower electronic states, 2 runs (90 to 92 atoms): 132 to 139 s each on 16 vCPUs (AMD EPYC).", "optB88-vdW single point on a slab, with a search for lower electronic states, 2 runs (90 to 92 atoms): 154 to 196 s each on 16 vCPUs (Intel Xeon).", "RPBE single point on a slab, with a search for lower electronic states, 2 runs (90 to 92 atoms): 32 to 38 s each on 16 vCPUs (AMD EPYC).", "rev-vdW-DF2 force constants of an adsorbate by finite differences in the DFT code (92 atoms): 416 s on 16 vCPUs (Intel Xeon)."]}